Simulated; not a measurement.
{"material": "amorphous SiO₂/largely crystalline HfO₂ with an oxide layer of 50% Sm and 50% Sr", "family": "dipole layers between amorphous silica and largely crystalline hafnia", "design": {"dopant": "Sm", "codopant": "Sr", "share": 50}, "added_cations_1e14_per_cm2": {"Sm": 3.63, "Sr": 3.63}, "method": "Learned potentials made this structure. NEP89 quenched the two films, and PET-MAD relaxed them, and then, with every mass set to 25 u, melted the middle of the stack at 5000 K, held it at 3200 K for 4.5 ps, cooled it to 1400 K in 9 ps and then to 100 K, and relaxed it. r²SCAN in our DFT code at 500 eV (PAW, Γ point, dipole correction) then relaxed it for up to 12 steps, towards 0.12 eV/Å. Atoms tagged 0 stayed where the potentials put them, and those tagged 2 moved as one body. The undoped stacks' and crystalline oxides' values were calculated beforehand in our DFT code, with the same PAW files. A threshold shift is the vacuum step of a blank, which is the same stack with a layer of HfO₂, less this stack's. The learned potential is poor for open 4f shells, so it melted Y in place of Sm, and only the DFT relaxation tells the two apart. There Sm is trivalent, with its 4f electrons held in the core, so their levels are left out of the gap.", "check_against_measurements": "This method missed its check: for six elements, differences between mean shifts were 0.32 V off, where 0.25 was allowed and predicting no change gives 0.44. That supports a large change's direction, and not its size. The other quantities are unchecked. No measured shift was compared for Sm. Measured with Sr alone, in other stacks: the most negative of five caps of unknown dose (Kirsch et al., Applied Physics Letters, 2008), whose shifts were 0.25 to 0.6 V in size (Sivasubramani et al., VLSI Symposium 2007).", "limits": "There is no silicon channel, gate metal or fixed charge, and the layer was put at the interface by hand. The potentials have no explicit long-range electrostatics. PET-MAD's energies favour large dipoles more than r²SCAN's do, so it probably exaggerates differences between layers. The slab's free faces can set its gap. The melt's height is fixed by an assumed volume for each oxide, which the added thickness mostly repeats.", "note": "This is one small glass. Its step scatters from glass to glass by 0.6 to 1.2 V, depending on the layer, so only the mean of many is a prediction. A state's shares are as our DFT code divides it among the atoms, and another division would give other shares.", "caution": "Some of these results are doubtful; see the notes after them.", "zero_of_the_shifts": "The blank only adds HfO₂ to HfO₂, which should shift nothing, yet its vacuum step lies 0.26 ± 0.05 V from that of the stack with no layer, for an unknown cause. So the zero of these shifts is unsure by about that much, and those from the blank were mostly more negative than the measured ones.", "threshold_shift_of_all_cells_V": {"mean": -0.923, "standard_error": 0.067, "cells": 128, "mean_from_the_stack_with_no_layer": -0.659}, "r2SCAN": {"vacuum_step_hafnia_less_silica_eV": -0.11, "slab_gap_eV": 3.976, "highest_filled_state_shares": {"Si": 0.0, "O": 0.95, "Hf": 0.05, "Sr": 0.0, "Sm": 0.0}, "lowest_empty_state_shares": {"Si": 0.15, "O": 0.65, "Hf": 0.07, "Sr": 0.09, "Sm": 0.04}, "threshold_shift_V": -1.982, "largest_force_left_eV_per_angstrom": 0.11, "dopants": {"Sm": {"effective_coordination_number": 5.52, "oxygen_bond_angstrom": 2.362, "share_of_its_oxygens_on_Si": 0.38, "share_of_its_oxygens_on_Hf": 0.57}, "Sr": {"effective_coordination_number": 5.46, "oxygen_bond_angstrom": 2.599, "share_of_its_oxygens_on_Si": 0.44, "share_of_its_oxygens_on_Hf": 0.5}}, "Si_O_Si_bridges": 44, "oxygens_on_one_Si": 8, "O_O_bonds": 0}, "structure_from_the_learned_potentials": {"cell_angstrom": [10.5, 10.5, 29.0], "elements": "Si O Si Si Si O O O O Si O O Si O O O O O Si O O Si O O Si Si O Si O Si O O O O Si O O Si O Si O O O Si Si O Si Si Si O Si O O O Si O O O O O O O O Si O O O O O Si O O O Hf Hf Hf Hf Hf Hf O Hf O Hf O O O O O Hf Hf O O O O Hf O O O Hf O O O O O Hf O O O O Hf Hf Hf Hf O O O O O O O O Hf O Hf O O O Hf O O O O Hf O O O O Hf O Hf O O Hf O Sr Sm O O Sr O Sr Sm O O O O Sm O O O Sr Sm", "tags": "111101100011101111100011001001100010010001111001001111000110010000110111121221211111212122211222211112121211212212112211112112211122112222221222111111111111111111", "positions_angstrom": [[10.046, 5.462, 13.766], [9.043, 6.768, 13.647], [7.391, 6.754, 13.678], [2.324, 7.347, 9.377], [8.864, 7.868, 6.274], [10.198, 1.845, 12.013], [1.501, 6.176, 10.135], [5.533, 2.681, 6.612], [7.373, 4.471, 5.972], [2.384, 2.802, 8.827], [4.887, 7.846, 11.505], [9.292, 3.818, 10.219], [5.773, 5.108, 11.703], [10.433, 10.126, 8.503], [5.018, 9.998, 10.248], [9.076, 1.307, 9.762], [7.456, 8.553, 10.467], [3.398, 1.742, 9.607], [7.505, 7.431, 9.158], [9.747, 3.645, 5.323], [7.304, 3.575, 8.416], [9.928, 2.061, 5.703], [6.976, 5.637, 14.777], [3.304, 9.539, 12.849], [4.35, 5.27, 8.732], [6.373, 3.944, 7.122], [2.593, 8.536, 10.445], [0.784, 9.171, 7.491], [3.167, 4.187, 8.613], [3.503, 3.644, 12.706], [2.54, 4.299, 11.594], [6.188, 0.344, 5.593], [8.029, 0.079, 7.438], [1.421, 7.861, 8.176], [1.768, 5.732, 11.66], [2.064, 2.247, 7.364], [4.922, 0.519, 7.946], [5.993, 2.201, 11.72], [10.311, 8.581, 6.354], [8.949, 4.845, 6.105], [3.718, 6.763, 8.811], [2.641, 6.886, 12.444], [9.17, 4.114, 13.827], [8.541, 4.515, 8.991], [4.772, 0.909, 9.481], [1.906, 10.106, 6.807], [2.13, 1.106, 6.231], [10.104, 2.414, 10.526], [5.07, 1.144, 6.446], [5.334, 5.141, 7.463], [5.746, 8.568, 10.348], [5.905, 7.67, 8.987], [5.962, 1.788, 10.167], [7.962, 5.942, 9.565], [7.746, 10.481, 5.833], [3.649, 1.097, 5.647], [9.071, 6.394, 5.6], [5.13, 5.094, 10.207], [6.633, 3.699, 11.855], [9.815, 1.931, 7.332], [0.899, 1.515, 5.232], [4.388, 2.322, 12.205], [9.45, 4.824, 7.662], [9.256, 0.728, 8.271], [8.181, 7.773, 7.76], [7.981, 8.925, 5.393], [4.646, 4.821, 12.9], [6.736, 1.352, 12.848], [8.751, 1.072, 5.116], [3.339, 8.289, 11.896], [6.799, 6.226, 12.211], [1.019, 2.7, 9.711], [10.452, 8.198, 18.554], [6.988, 9.196, 23.455], [5.22, 7.396, 18.199], [8.738, 6.612, 22.356], [5.236, 1.36, 22.354], [3.471, 5.002, 19.768], [5.236, 6.609, 22.357], [3.493, 6.209, 18.068], [5.092, 2.518, 17.502], [6.949, 6.312, 18.084], [8.771, 2.148, 17.836], [4.994, 8.223, 16.435], [1.735, 10.491, 23.825], [5.27, 3.921, 19.015], [10.491, 5.203, 21.877], [3.177, 3.23, 17.045], [10.487, 9.199, 23.456], [1.736, 6.61, 22.361], [10.483, 10.452, 21.872], [1.663, 1.176, 20.175], [9.408, 0.161, 17.935], [3.485, 10.448, 21.87], [10.487, 3.946, 23.458], [6.988, 2.473, 22.066], [1.734, 2.797, 23.881], [5.254, 6.349, 20.177], [8.415, 7.865, 18.766], [1.538, 10.428, 18.036], [8.501, 6.401, 20.146], [8.738, 8.047, 23.883], [9.149, 10.364, 14.865], [5.236, 10.489, 23.826], [7.096, 0.151, 19.742], [10.488, 7.729, 22.066], [8.233, 3.903, 18.669], [5.536, 3.134, 15.749], [8.735, 10.489, 23.831], [3.284, 10.448, 19.84], [8.738, 1.361, 22.356], [3.487, 9.196, 23.454], [0.002, 10.179, 19.713], [1.736, 8.05, 23.884], [5.199, 0.782, 20.267], [3.762, 8.814, 18.726], [6.989, 10.446, 21.87], [3.486, 7.722, 22.069], [8.68, 9.263, 20.152], [6.595, 8.934, 18.685], [0.21, 2.61, 17.305], [3.357, 9.749, 16.681], [10.486, 2.48, 22.063], [1.907, 2.188, 18.168], [3.784, 0.941, 18.028], [6.988, 7.723, 22.067], [8.734, 5.238, 23.828], [1.915, 7.737, 18.758], [8.769, 1.319, 20.135], [8.547, 8.102, 16.707], [5.237, 2.797, 23.88], [3.483, 5.196, 21.874], [7.006, 5.04, 19.72], [2.213, 3.587, 19.506], [6.984, 5.197, 21.872], [3.486, 2.474, 22.067], [5.235, 5.238, 23.83], [3.485, 3.945, 23.458], [8.738, 2.797, 23.884], [1.734, 1.362, 22.352], [8.37, 2.766, 16.01], [5.237, 8.048, 23.881], [6.987, 3.944, 23.456], [1.736, 5.24, 23.837], [2.812, 5.282, 15.76], [3.649, 0.828, 13.985], [6.983, 8.306, 13.892], [2.013, 8.146, 16.681], [0.052, 2.207, 14.592], [0.443, 5.516, 15.113], [8.604, 10.242, 12.492], [7.12, 3.411, 14.351], [2.735, 3.09, 13.986], [1.728, 9.082, 20.26], [2.103, 0.207, 15.384], [4.897, 0.147, 15.566], [10.48, 9.441, 16.399], [0.395, 5.496, 12.396], [6.799, 1.341, 18.041], [1.958, 6.344, 20.171], [8.759, 5.36, 16.528], [6.944, 9.39, 15.734]]}, "structure_after_r2SCAN": {"cell_angstrom": [10.5, 10.5, 29.0], "elements": "Si O Si Si Si O O O O Si O O Si O O O O O Si O O Si O O Si Si O Si O Si O O O O Si O O Si O Si O O O Si Si O Si Si Si O Si O O O Si O O O O O O O O Si O O O O O Si O O O Hf Hf Hf Hf Hf Hf O Hf O Hf O O O O O Hf Hf O O O O Hf O O O Hf O O O O O Hf O O O O Hf Hf Hf Hf O O O O O O O O Hf O Hf O O O Hf O O O O Hf O O O O Hf O Hf O O Hf O Sr Sm O O Sr O Sr Sm O O O O Sm O O O Sr Sm", "tags": "111101100011101111100011001001100010010001111001001111000110010000110111121221211111212122211222211112121211212212112211112112211122112222221222111111111111111111", "positions_angstrom": [[10.154, 5.539, 13.813], [9.112, 6.769, 13.467], [7.462, 6.788, 13.618], [2.338, 7.382, 9.383], [8.864, 7.868, 6.274], [10.166, 1.868, 12.001], [1.451, 6.275, 10.165], [5.533, 2.681, 6.612], [7.373, 4.471, 5.972], [2.384, 2.802, 8.827], [4.908, 7.859, 11.487], [9.297, 3.836, 10.209], [5.852, 5.151, 11.638], [10.433, 10.126, 8.503], [5.055, 10.036, 10.262], [9.067, 1.322, 9.747], [7.47, 8.554, 10.448], [3.373, 1.719, 9.598], [7.494, 7.438, 9.15], [9.747, 3.645, 5.323], [7.304, 3.575, 8.416], [9.928, 2.061, 5.703], [7.058, 5.644, 14.687], [3.389, 9.621, 12.825], [4.35, 5.27, 8.732], [6.373, 3.944, 7.122], [2.643, 8.588, 10.424], [0.784, 9.171, 7.491], [3.167, 4.187, 8.613], [3.576, 3.726, 12.581], [2.675, 4.41, 11.436], [6.188, 0.344, 5.593], [8.029, 0.079, 7.438], [1.421, 7.861, 8.176], [1.82, 5.78, 11.651], [2.064, 2.247, 7.364], [4.922, 0.519, 7.946], [6.042, 2.25, 11.584], [10.311, 8.581, 6.354], [8.949, 4.845, 6.105], [3.718, 6.763, 8.811], [2.651, 6.96, 12.438], [9.364, 4.158, 14.082], [8.534, 4.52, 8.987], [4.762, 0.917, 9.469], [1.906, 10.106, 6.807], [2.13, 1.106, 6.231], [10.097, 2.426, 10.517], [5.07, 1.144, 6.446], [5.334, 5.141, 7.463], [5.758, 8.594, 10.338], [5.9, 7.717, 8.96], [5.965, 1.843, 10.036], [7.943, 5.946, 9.544], [7.746, 10.481, 5.833], [3.649, 1.097, 5.647], [9.071, 6.394, 5.6], [5.18, 5.124, 10.158], [6.715, 3.734, 11.709], [9.815, 1.931, 7.332], [0.899, 1.515, 5.232], [4.454, 2.414, 12.079], [9.45, 4.824, 7.662], [9.256, 0.728, 8.271], [8.181, 7.773, 7.76], [7.981, 8.925, 5.393], [4.739, 4.867, 12.834], [6.764, 1.348, 12.678], [8.751, 1.072, 5.116], [3.377, 8.356, 11.895], [6.871, 6.268, 12.136], [1.016, 2.708, 9.705], [10.484, 7.898, 18.386], [6.989, 8.93, 23.263], [5.238, 7.174, 17.976], [8.739, 6.346, 22.164], [5.236, 1.095, 22.162], [3.512, 4.745, 19.576], [5.237, 6.344, 22.165], [3.536, 5.962, 17.878], [5.078, 2.201, 17.196], [6.948, 6.063, 17.903], [8.758, 1.876, 17.693], [4.982, 8.069, 16.259], [1.736, 10.225, 23.632], [5.262, 3.643, 18.738], [10.492, 4.938, 21.685], [3.152, 2.87, 16.702], [10.488, 8.933, 23.264], [1.737, 6.345, 22.168], [10.484, 10.187, 21.68], [1.65, 0.936, 19.972], [9.345, -0.152, 17.73], [3.486, 10.182, 21.678], [10.488, 3.681, 23.266], [6.989, 2.208, 21.874], [1.735, 2.531, 23.689], [5.26, 6.09, 19.974], [8.45, 7.601, 18.613], [1.522, 10.151, 17.852], [8.496, 6.12, 19.955], [8.739, 7.782, 23.691], [9.192, 10.241, 14.737], [5.237, 10.223, 23.634], [7.102, -0.117, 19.56], [10.489, 7.463, 21.874], [8.221, 3.644, 18.486], [5.432, 2.882, 15.408], [8.736, 10.224, 23.638], [3.287, 10.209, 19.684], [8.739, 1.095, 22.163], [3.488, 8.931, 23.262], [0.01, 9.921, 19.528], [1.737, 7.785, 23.692], [5.219, 0.513, 20.084], [3.806, 8.576, 18.591], [6.99, 10.181, 21.678], [3.487, 7.457, 21.876], [8.693, 9.004, 19.985], [6.644, 8.709, 18.428], [0.175, 2.352, 17.118], [3.384, 9.548, 16.561], [10.487, 2.215, 21.871], [1.906, 1.921, 17.937], [3.752, 0.729, 17.933], [6.988, 7.458, 21.875], [8.734, 4.973, 23.635], [1.95, 7.486, 18.604], [8.764, 1.067, 19.916], [8.593, 7.799, 16.554], [5.238, 2.531, 23.688], [3.484, 4.93, 21.682], [6.976, 4.779, 19.524], [2.25, 3.359, 19.205], [6.985, 4.932, 21.68], [3.487, 2.208, 21.874], [5.236, 4.972, 23.638], [3.486, 3.679, 23.265], [8.739, 2.532, 23.691], [1.735, 1.097, 22.16], [8.296, 2.461, 15.864], [5.238, 7.782, 23.688], [6.988, 3.679, 23.263], [1.737, 4.974, 23.645], [2.851, 5.21, 15.608], [3.813, 0.999, 14.058], [7.076, 8.339, 13.828], [2.13, 7.904, 16.526], [0.036, 1.976, 14.522], [0.503, 5.84, 15.152], [8.545, 10.088, 12.455], [7.174, 3.379, 14.193], [2.748, 3.217, 13.835], [1.732, 8.836, 20.081], [2.187, 0.091, 15.294], [4.98, 0.17, 15.718], [10.558, 9.074, 16.17], [0.539, 5.373, 12.473], [6.793, 1.043, 17.82], [1.988, 6.075, 19.974], [8.851, 5.14, 16.473], [7.099, 9.419, 15.84]]}, "notes_on_the_results": {"known_limit": "Where our DFT code holds a lanthanide's 4f shell in the core, it uses pslibrary's PAW files with an added f projector. That projector was set by agreement with VASP, so a repeat in VASP isn't wholly independent. "}, "run_times": ["melt and quench of 2 cells with the learned potential PET-MAD, 64 runs (162 atoms): 2,085 to 5,682 s each on 4 vCPUs (AMD EPYC, Intel Xeon).", "r²SCAN relaxation in our DFT code, 128 runs (162 atoms): 158 to 825 s each on 16 vCPUs (AMD EPYC, Intel Xeon).", "HSE06 single point in our DFT code, 4 runs (162 atoms): 717 to 1,024 s each on 16 vCPUs (Intel Xeon)."]}